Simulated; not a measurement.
{"formula": "C19H16N2O4", "space_group": "P1", "property": "Bader charges", "method": {"name": "r²SCAN+rVV10, with Bader's analysis of the density", "program": "our DFT code", "known_error": "In our tests on over 100 crystals, our DFT code's and VASP's mean charges of an element differed by 0.01 e in the median, and by about 0.3 e at most, in perchlorates, where our DFT code's match a calculation with all the electrons."}, "notes": ["Sites are numbered by element in the order of the structure's list, and are given only where an element's atoms differ by 0.05 e or more.", "A Bader charge is not an oxidation state: in a salt it's usually smaller, and in an alloy it also counts how the atoms share the space.", "Our own script averages the atoms' charges, and gives any maximum of the density on a bond between two like atoms of a non-metal or metalloid to those atoms."], "caution": "The crystal's structure or ground state is in some doubt; see the notes after the results.", "structure": {"cell": {"a": 3.7, "b": 10.17, "c": 10.824, "alpha": 65.52, "beta": 85.98, "gamma": 89.56}, "sites": [["C", "1a", 0, 0, 0], ["C", "1a", 0.0036, 0.3244, 0.6657], ["C", "1a", 0.0542, 0.2379, 0.7993], ["C", "1a", 0.1753, 0.9342, 0.4216], ["C", "1a", 0.2201, 0.842, 0.5553], ["C", "1a", 0.3044, 0.5649, 0.0788], ["C", "1a", 0.3289, 0.6192, 0.8356], ["C", "1a", 0.3671, 0.4739, 0.2113], ["C", "1a", 0.3765, 0.7071, 0.5844], ["C", "1a", 0.3977, 0.5214, 0.974], ["C", "1a", 0.4223, 0.7731, 0.3427], ["C", "1a", 0.4388, 0.6033, 0.7215], ["C", "1a", 0.48, 0.6745, 0.4733], ["C", "1a", 0.5521, 0.3853, 0.0112], ["C", "1a", 0.6021, 0.3012, 0.1467], ["C", "1a", 0.7446, 0.1199, 0.6392], ["C", "1a", 0.7934, 0.0333, 0.7754], ["C", "1a", 0.8444, 0.2657, 0.5851], ["C", "1a", 0.9486, 0.0916, 0.858], ["H", "1a", 0.0575, 0.0397, 0.3964], ["H", "1a", 0.0881, 0.4371, 0.6192], ["H", "1a", 0.1341, 0.8753, 0.6356], ["H", "1a", 0.1793, 0.2814, 0.8622], ["H", "1a", 0.1907, -0.007, 0.1685], ["H", "1a", 0.1847, 0.6691, 0.0574], ["H", "1a", 0.1803, 0.7145, 0.8274], ["H", "1a", 0.2959, 0.505, 0.2941], ["H", "1a", 0.5024, 0.7519, 0.2544], ["H", "1a", 0.5891, 0.5087, 0.728], ["H", "1a", 0.6046, 0.5727, 0.4881], ["H", "1a", 0.6333, 0.3433, 0.9367], ["H", "1a", 0.6145, 0.0741, 0.5787], ["H", "1a", 0.6856, 0.3156, 0.3996], ["H", "1a", 0.721, 0.1956, 0.1761], ["H", "1a", 0.7431, 0.854, 0.9247], ["O", "1a", 0.1501, 0.064, 0.0674], ["O", "1a", 0.6878, 0.8935, 0.8267], ["O", "1a", 0.7947, 0.3581, 0.4574], ["O", "1a", 0.9077, 0.8694, 0.0533], ["N", "1a", 0.2724, 0.9011, 0.3165], ["N", "1a", 0.5123, 0.3433, 0.2466]], "relaxed_in": "r²SCAN+rVV10", "starting_structure": "a measured one from the Crystallography Open Database"}, "values": {"mean_charges_e": {"C": 0.25, "H": 0.18, "O": -1.24, "N": -1.33}, "charges_of_unlike_sites_e": {"C1": 1.61, "C2": -0.02, "C3": -0.03, "C4": 0.53, "C5": -0.02, "C6": -0.04, "C7": -0.02, "C8": 0.53, "C9": -0.01, "C10": -0.01, "C11": 0.54, "C12": -0.04, "C13": -0.04, "C14": -0.03, "C15": 0.55, "C16": 0.0, "C17": 0.58, "C18": 0.59, "C19": 0.01, "H1": 0.07, "H2": 0.04, "H3": 0.09, "H4": 0.07, "H5": 0.64, "H6": 0.11, "H7": 0.08, "H8": 0.09, "H9": 0.11, "H10": 0.06, "H11": 0.1, "H12": 0.07, "H13": 0.06, "H14": 0.63, "H15": 0.08, "H16": 0.64}, "mean_basin_volumes_Å3": {"C": 9.8, "H": 5.3, "O": 16.7, "N": 15.5}}, "ground_state": {"method": "r²SCAN+rVV10", "program": "our DFT code", "energy_above_hull_meV_per_atom": 199, "magnetic_order": "none"}, "notes_on_the_results": {"notes": ["The remaining notes are on the crystal's structure and ground state.", "In our tests on crystals of molecules, so narrow a gap in r²SCAN+rVV10 was typically 25 to 40% narrower than HSE06's, which may itself be too narrow."]}, "run_times": {"this_property": ["Our DFT code, r²SCAN+rVV10 single point with Bader charges (41 atoms, 120 k-points): 39 s on 16 vCPUs (AMD EPYC)."]}}